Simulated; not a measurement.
{"property": "hyperfine couplings of a paramagnetic defect, as ESR and ENDOR would see them", "host": "anatase TiO₂", "formula": "TiO2", "defect": "Fe on a site of Ti", "symbol": "Fe_Ti", "charge": -2, "spin_S": "2", "method": "Every coupling is calculated by DFT, and not measured, in the plane-wave PAW program VASP 6.6.1 (a patched build), with the tensors as in Szász, Hornos, Marsman and Gali (Phys. Rev. B 88, 075202). Each is under its method's name: the screened hybrid HSE06; DD-PBE0, an unscreened hybrid with a share of 1/ε∞ = 0.166 of exact exchange (with ε∞ from r²SCAN in our DFT code); the meta-GGA r²SCAN; or the GGA PBEsol. With less exact exchange a trapped carrier tends to spread further. The cell has 162 sites, on r²SCAN's lattice from our DFT code, with the Γ point alone, a cutoff of 400 eV and the PAW files Fe_pv, O and Ti_sv. The starting structure and the spin came from an earlier search over sites, shapes and spins, in r²SCAN and HSE06 in our DFT code. HSE06 relaxed it at that spin, aiming at forces under 0.05 eV/Å. Each method was then made self-consistent at that one structure and spin, from HSE06's orbitals. The contact term includes VASP's perturbative term for the core's polarisation at Fe, O and Ti, which VASP finds with a GGA's potential in every method. No zero-field splitting is given, since this method can't give one for spins on heavier atoms or on separate anions. The calculation is scalar-relativistic, with no spin–orbit coupling, and so has no g shift and no orbital term. It has no vibrations either. Nuclear spins, moments and abundances are from EasySpin's table, after Stone (IAEA INDC(NDS)-0658 and 0650).", "lab_check": "For transition-metal guests' own nuclei, the method missed its check against 28 measured couplings: HSE06's median error in a coupling's size was 39%, with 8 within 30%. DD-PBE0's was 39%, r²SCAN's 51% and PBEsol's 48%. Even the 16 d³ and d⁵ ions of V to Fe, which have little orbital moment, were all too small in size in HSE06, by 30 to 57%. The 5 d⁷ and d⁸ ions of Co, Ni and Cu, whose orbital term is left out, were all too large, by 15 to 216%. For nuclei other than transition-metal guests' own, the method passed its check against 73 measured couplings of 45 centres: HSE06's median error in a coupling's size was 7%, with 65 within 30%. DD-PBE0's was 7%, r²SCAN's 10% and PBEsol's 19%. HSE06's median error in 16 measured quadrupole couplings' sizes was 8%, and 58 of 71 centres had the point group of their source's model. Signs weren't checked, and many of the measured values were read from abstracts or from others' tables. Another 8 measured centres have no finished calculation.", "known_error": "In tests in HSE06 on a few centres, the largest coupling of the atom with the most spin changed by up to 7% in a cell twice as large (5 centres, in SiC, AlN, Si₃N₄ and HfO₂), by up to 3% with a higher cutoff and finer grids (9 centres), and by under 1% when relaxed further (10). In the first two of those tests, weaker couplings changed by up to 11% and 6%. All of those were at the Γ point. For five more centres in smaller cells of InGaZnO₄, In₂O₃ and ZnO, three of them at a mean-value point, the higher cutoff and finer grids changed none by over 4%. In narrower gaps the spin reaches further, and the errors are larger: for Se⁺ in Si, in PBEsol, 512 sites on a mesh changed the nearest Si's coupling by about 20%, and a weaker one by over a factor of two. Each PAW file was tested on a few small radicals or free ions, against all-electron X2C in PySCF in the same functional, with the coupling's operator by our own code. Each isotope below has VASP's error in a for the worst test with s-like spin, and for the worst with pure p or d spin, whose a comes from polarisation alone, where there was such a test. Those errors are percentages of the all-electron HSE06 value, and a positive one lies on the side away from zero. With p or d spin, much of r²SCAN's and PBEsol's difference from HSE06 in a is this error in the core's treatment, so b and the atoms' spins compare the functionals more fairly. The field gradients weren't tested in that way. Quadrupole couplings of B, Zn, Ga, Ge and In may be somewhat off. Searching 47 defects again, with three times the random moves, found a state that was over 0.1 eV lower at 5 of their 154 stable charges (3%), all in oxides.", "definitions": "Couplings are for H = S·A·I, with the state's whole spin S, and include the sign of the isotope's magnetic moment. The isotropic part a is the contact term. The axial part b is half of the dipolar principal value of largest size, so an axial tensor has a + 2b along its axis and a − b across it. At g = 2, 28.0 MHz splits a line by 1 mT. Vzz is the electric field gradient's principal value of largest size, and η is |Vxx − Vyy|/|Vzz|. In the methods other than HSE06, b and Vzz are from the principal values whose axes lie nearest to HSE06's. An atom's spin is the net spin, in electrons, of all the space that is nearer to it than to any other atom, so a vacancy's is shared among its neighbours. The parts by angular momentum are those within its PAW sphere, which misses much of a diffuse orbital and can take in some of a neighbour's. Places are in Å from the defect's middle. They and the axes are in the Cartesian frame of the primitive cell below. A small v is a vacancy.", "notes": ["Spin lies in the d shell of Fe. Except in high-spin d⁵ and octahedral d³, the missing orbital term can change its couplings by up to a factor of three, or even their sign."], "structure_in_HSE06": {"in_words": "One Fe lies on a 6-fold site of Ti, with 6 O at 2.04 to 2.11 Å.", "atoms_as_element_x_y_z_spin": ["Fe 0.00 0.00 0.00 3.75", "O -1.98 -0.01 0.48 0.04", "O 0.00 1.98 -0.48 0.04", "O 1.98 -0.01 0.48 0.04", "O 0.00 -1.98 -0.48 0.04", "O 0.00 0.00 -2.11 0.06", "O 0.00 0.00 2.11 0.06"]}, "spin_on_all_atoms_by_element": {"HSE06": {"Fe": 3.75, "O": 0.29, "Ti": -0.04}, "DD-PBE0": {"Fe": 3.79, "O": 0.36, "Ti": -0.15}, "r²SCAN": {"Fe": 3.91, "O": 0.49, "Ti": -0.4}, "PBEsol": {"Fe": 3.77, "O": 0.56, "Ti": -0.33}}, "isotopes": {"⁵⁷Fe": {"I": "1/2", "γ/2π_MHz/T": 1.379, "natural_abundance_percent": 2.119, "tests_on_radicals": {"with pure d spin": {"all_electron_a_in_HSE06_MHz": -40.0, "VASP's_error_percent": {"HSE06": -3, "r²SCAN": 23, "PBEsol": 2}}}}, "¹⁷O": {"I": "5/2", "γ/2π_MHz/T": -5.774, "Q_barn": -0.0256, "natural_abundance_percent": 0.038, "tests_on_radicals": {"with s-like spin": {"all_electron_a_in_HSE06_MHz": -275, "VASP's_error_percent": {"HSE06": 3, "r²SCAN": 15, "PBEsol": 6}}, "with pure p spin": {"all_electron_a_in_HSE06_MHz": -58.8, "VASP's_error_percent": {"HSE06": 5, "r²SCAN": 69, "PBEsol": 19}}, "VASP's_error_in_b_in_HSE06_percent": 2}}, "⁴⁷Ti": {"I": "5/2", "γ/2π_MHz/T": -2.404, "Q_barn": 0.302, "natural_abundance_percent": 7.44, "tests_on_radicals": {"with pure d spin": {"all_electron_a_in_HSE06_MHz": 54.8, "VASP's_error_percent": {"HSE06": 21, "r²SCAN": -7}}, "with s-like spin": {"all_electron_a_in_HSE06_MHz": -40.1, "VASP's_error_percent": {"HSE06": -18, "r²SCAN": 28, "PBEsol": -20}}, "VASP's_error_in_b_in_HSE06_percent": 6}}}, "about_the_shells": "No symmetry was imposed on the runs. The approximate point group has those of the crystal's operations that keep the nearby atoms within 0.07 Å (0.2 Å in a flexible network, if its bonds match), and the main spins and their couplings within 15%, in HSE06 or on a mesh if one was run. Spins and tensors are averaged over it, since the supercell and its k-point often have less symmetry than the defect. Where they split like nuclei by more than that, the group found is too low. A shell is the nuclei of one element that lie about as far from the defect's middle and whose principal values match within about 5% of the largest, by symmetry or by chance. Its values are their mean, and its place, neighbours and axis are those of one of them. Only the defect's own atoms, those with the most spin and the most strongly coupled are given, and none that lies nearly as close to the defect's image in the next cell. The values are for one frozen structure, whose spin can be gathered on fewer atoms than ESR finds. A real centre that hops or tunnels between like distortions shows their average, and one on another of the host's sites may differ.", "approximate_point_group": "D2d", "shells": [{"nucleus": "⁵⁷Fe", "count": 1, "role": "the defect's own and the one with the most spin in HSE06", "place_Å": "0.00 0.00 0.00", "neighbours": "6 O at 2.04 to 2.11 Å", "spin_on_each_atom": {"HSE06": 3.747, "DD-PBE0": 3.788, "r²SCAN": 3.909, "PBEsol": 3.772}, "spin_in_its_sphere_in_HSE06": {"s": 0.013, "p": 0.018, "d": 3.688}, "isotropic_a_MHz": {"HSE06": -22.1, "DD-PBE0": -21.7, "r²SCAN": -19.5, "PBEsol": -19.5}, "core's_part_of_a_in_HSE06_MHz": -31.8, "axial_b_MHz": {"HSE06": 5.15, "DD-PBE0": 4.38, "r²SCAN": 2.85, "PBEsol": 2.82}, "principal_values_in_HSE06_MHz": [-27.3, -27.3, -11.8], "axis_of_b_in_HSE06": "0.00 0.00 1.00"}, {"nucleus": "¹⁷O", "count": 4, "place_Å": "0.00 -1.98 -0.48", "from_the_nearest_atom_with_the_most_spin_Å": 2.04, "neighbours": "2 Ti at 1.83 to 1.91 Å and 1 Fe at 2.04 Å", "spin_on_each_atom": {"HSE06": 0.038, "DD-PBE0": 0.048, "r²SCAN": 0.064, "PBEsol": 0.075}, "spin_in_its_sphere_in_HSE06": {"s": 0.006, "p": 0.025}, "isotropic_a_MHz": {"HSE06": -12.9, "DD-PBE0": -13.4, "r²SCAN": -15.1, "PBEsol": -13.9}, "core's_part_of_a_in_HSE06_MHz": 0.93, "axial_b_MHz": {"HSE06": -1.16, "DD-PBE0": -1.34, "r²SCAN": -1.74, "PBEsol": -1.86}, "principal_values_in_HSE06_MHz": [-15.3, -12.0, -11.6], "axis_of_b_in_HSE06": "0.00 0.99 0.16", "quadrupole_coupling_eQVzz/h_MHz": {"HSE06": -0.7, "DD-PBE0": -0.83, "r²SCAN": -0.99, "PBEsol": -1.24}, "η_in_HSE06": 0.06}, {"nucleus": "¹⁷O", "count": 2, "place_Å": "0.00 0.00 -2.11", "from_the_nearest_atom_with_the_most_spin_Å": 2.11, "neighbours": "2 Ti at 1.87 to 1.88 Å and 1 Fe at 2.11 Å", "spin_on_each_atom": {"HSE06": 0.061, "DD-PBE0": 0.072, "r²SCAN": 0.09, "PBEsol": 0.104}, "spin_in_its_sphere_in_HSE06": {"s": 0.005, "p": 0.042}, "isotropic_a_MHz": {"HSE06": -10.1, "DD-PBE0": -10.2, "r²SCAN": -12.3, "PBEsol": -10.1}, "core's_part_of_a_in_HSE06_MHz": 1.75, "axial_b_MHz": {"HSE06": -1.85, "DD-PBE0": -2.09, "r²SCAN": -2.6, "PBEsol": -2.51}, "principal_values_in_HSE06_MHz": [-13.8, -8.89, -7.54], "axis_of_b_in_HSE06": "0.00 0.00 1.00", "quadrupole_coupling_eQVzz/h_MHz": {"HSE06": 1.28, "DD-PBE0": 1.23, "r²SCAN": 1.22, "PBEsol": 1.04}, "η_in_HSE06": 0.85}, {"nucleus": "⁴⁷Ti", "count": 4, "place_Å": "0.00 -1.86 -2.38", "from_the_nearest_atom_with_the_most_spin_Å": 3.02, "neighbours": "6 O at 1.87 to 2.02 Å", "spin_on_each_atom": {"HSE06": -0.001, "DD-PBE0": -0.004, "r²SCAN": -0.009, "PBEsol": -0.004}, "spin_in_its_sphere_in_HSE06": {"d": -0.002}, "isotropic_a_MHz": {"HSE06": -0.38, "DD-PBE0": -0.48, "r²SCAN": -0.48, "PBEsol": -0.65}, "core's_part_of_a_in_HSE06_MHz": -0.02, "axial_b_MHz": {"HSE06": -0.2, "DD-PBE0": -0.23, "r²SCAN": -0.25, "PBEsol": -0.26}, "principal_values_in_HSE06_MHz": [-0.78, -0.2, -0.16], "axis_of_b_in_HSE06": "0.00 0.63 0.78", "quadrupole_coupling_eQVzz/h_MHz": {"HSE06": 3.87, "DD-PBE0": 3.44, "r²SCAN": 2.59, "PBEsol": 2.55}, "η_in_HSE06": 0.68}, {"nucleus": "⁴⁷Ti", "count": 4, "place_Å": "-3.75 0.00 0.03", "from_the_nearest_atom_with_the_most_spin_Å": 3.75, "neighbours": "6 O at 1.83 to 2.00 Å", "spin_on_each_atom": {"HSE06": 0.007, "DD-PBE0": 0.003, "r²SCAN": -0.001, "PBEsol": 0.009}, "spin_in_its_sphere_in_HSE06": {"s": 0.001, "d": 0.008}, "isotropic_a_MHz": {"HSE06": -0.45, "DD-PBE0": -0.6, "r²SCAN": -0.8, "PBEsol": -0.77}, "core's_part_of_a_in_HSE06_MHz": 0.11, "axial_b_MHz": {"HSE06": 0.18, "DD-PBE0": 0.2, "r²SCAN": 0.21, "PBEsol": 0.25}, "principal_values_in_HSE06_MHz": [-0.7, -0.55, -0.1], "axis_of_b_in_HSE06": "0.00 1.00 0.00", "quadrupole_coupling_eQVzz/h_MHz": {"HSE06": -25.1, "DD-PBE0": -24.7, "r²SCAN": -23.6, "PBEsol": -23.5}, "η_in_HSE06": 0.34}], "agreement_between_methods": {"about": "Each is against HSE06. The overlap is 1 − Σ|s − s′|/Σ(|s| + |s′|) over all atoms, and is 1 where their spins are the same. The counts and the mean are over the shells above that have a principal value of 5 MHz or more in HSE06, and the mean is of the changes' sizes, in the principal value whose axis lies nearest to that of HSE06's largest.", "DD-PBE0": {"overlap_of_the_atoms'_spins": 0.97, "shells_with_the_same_sign_of_a": "3 of 3", "same_strongest_shell": true, "mean_change_in_the_largest_principal_value_percent": 5}, "r²SCAN": {"overlap_of_the_atoms'_spins": 0.92, "shells_with_the_same_sign_of_a": "3 of 3", "same_strongest_shell": true, "mean_change_in_the_largest_principal_value_percent": 22}, "PBEsol": {"overlap_of_the_atoms'_spins": 0.93, "shells_with_the_same_sign_of_a": "3 of 3", "same_strongest_shell": true, "mean_change_in_the_largest_principal_value_percent": 14}}, "host_crystal": {"space_group": "I4_1/amd", "primitive_cell_Å": ["-3.7775 0.0000 0.0000", "0.0000 -3.7775 0.0000", "1.8888 1.8888 4.7904"], "supercell_matrix": [[2, -1, 2], [1, -2, -2], [4, 1, 1]], "nearest_image_Å": 12.8}, "run_times": ["a rough start in PBEsol or PBEsol+U, an HSE06 relaxation, and the couplings in HSE06 and then in the three other methods, in VASP (162 atoms): 11,600 s on 16 vCPUs (AMD EPYC)."]}